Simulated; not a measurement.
{"formula": "Hg3(BO3)2", "space_group": "R-3c", "property": "vacancy", "of": {"defect": "Hg vacancy", "charge": 0}, "method": {"name": "r²SCAN+rVV10 supercell, relaxed in a fixed cell", "program": "dft", "known_error": "In 25 pure metals the vacancy's energy was 0.3 eV from the measured one on average and up to 1.1 eV off, and five vacancies other than O's in compounds with a gap were 0.2 to 1.1 eV too low; no alloy or metallic compound was checked, and of magnetic compounds only two oxides, whose O vacancies were 0.3 and 0.9 eV too high."}, "notes": ["It is in a supercell of 88 atoms that repeats every 11.2 Å.", "In the compound the chemical potential of Hg is at most its element's, and wherever it is lower, the vacancy costs less by as much.", "Only the neutral defect was calculated, though in a crystal with a gap a charged one may cost less.", "The values leave out spin–orbit coupling.", "The remaining notes are on the crystal's structure and ground state.", "The gap in r²SCAN+rVV10 is typically 20 to 30% too narrow, by our tests."], "caution": "Some of these results are doubtful; see the notes after them.", "values": {"formation_energy_with_its_atom_put_in_its_element_eV": 3.98, "the_same_with_no_atom_moved_eV": 4.18, "element_as": "solid Hg (space group R-3m)", "change_of_net_moment_muB": 2.0}, "structure": {"cell": {"a": 8.983, "c": 12.519}, "sites": [["Hg", "18e", 0.358, 0, 0.25], ["B", "12c", 0, 0, 0.1149], ["O", "36f", 0.0768, 0.1761, 0.3855]], "relaxed_in": "r²SCAN+rVV10", "starting_structure": "a measured one from the Crystallography Open Database"}, "ground_state": {"method": "r²SCAN+rVV10", "program": "dft", "energy_above_hull_meV_per_atom": 0, "magnetic_order": "none"}, "notes_on_the_results": {"notes": ["Relaxing moves the nearest atoms: 2 O by 0.28 Å outwards.", "The crystal's gap in r²SCAN+rVV10 is 2.93 eV, and the vacancy leaves 2.0 empty states in it, about 0.9 eV above the valence band.", "Many real oxides, nitrides and halides trap a hole on one or two anions beside a cation's vacancy, and a functional without exact exchange tends to spread it. So such a vacancy's empty levels may lie much deeper in the gap, and nothing here shows that it is a shallow acceptor.", "A learned potential (PET-OMat) gave DFT its first guess. It also pushed the atoms around this vacancy to look for other minima, and the lowest that it reached in that way led DFT to the same energy as another starting structure.", "A lower form may have been missed, in which two of the vacancy's anions bond and take up two of its holes. In our tests on cations' vacancies that were left with the spin of two holes or more, starting DFT from such bonds found one in about a fifth, from 0.1 to 0.6 eV lower.", "The remaining notes are on the crystal's structure and ground state.", "Learned potentials relaxed some other structures of this formula and put them higher, and DFT didn't calculate them, so one may still be lower."]}, "run_times": {"this_property": ["The learned potential PET-OMat, relaxations of a supercell with a vacancy (87 atoms, 1 defect position): 2.6 min on 16 vCPUs (AMD EPYC).", "r²SCAN+rVV10 relaxation in a fixed cell, 5 runs (2×2×2 k-mesh): from 30 s (88 atoms, 7 steps) to 4.5 min (87 atoms, spin-polarised, 13 steps) on 16 vCPUs (Intel Xeon), summing to 8.5 min.", "r²SCAN+rVV10 single point, 11 runs (87 atoms, spin-polarised): from 41 s (2×2×2 k-mesh) to 2.7 min (3×3×3 k-mesh) on 16 vCPUs (Intel Xeon), summing to 13 min.", "r²SCAN+rVV10 single point, 2 runs (22 atoms): 22 s (32 k-points) and 38 s (108 k-points) on 4 vCPUs (Intel Xeon).", "Together these used 6.5 vCPU-hours.", "Its runs, timed or not, include those on the perfect crystal, but not any shared ones behind its element's energy."]}}